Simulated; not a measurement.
{"formula": "K3Bi2(PO4)3", "space_group": "C2/c", "property": "relaxed structure and formation energy", "method": {"name": "r²SCAN", "program": "dft", "known_error": "On oxides and halides in our tests, it missed measured formation enthalpies by 0.07 eV per atom and volumes by 1% on average. Its competing phases and elements may have used any of our builds. Put on one zero, their energies agreed within 0.13 meV per atom in nine of ten, but about one magnetic run in fifty ended in another state."}, "notes": ["A learned potential took the relaxation's first steps, and DFT finished it. No distortion of lower symmetry was looked for, except any that an order of spins or orbitals brings, so the crystal may be unstable against one.", "The values with spin–orbit coupling rest on a further run, with no atom moved. All the others leave it out. In our tests on four compounds of Pb, formation energies lay 0.12 eV per atom below measured enthalpies on average without the coupling, and 0.03 below with it.", "The hull is built from a list of measured and predicted phases of these elements, in the same method. Most of those were relaxed by a learned potential and then loosely by DFT, which in a few left the potential's cell as it was.", "Without spin–orbit coupling, which lowers free atoms of Tl, Pb, Bi and Po, the cohesive energy is too high.", "A label such as K1 counts that element's sites, in the structure's order.", "The formation energy is relative to bcc K, rhombohedral Bi, black P (measured enthalpies usually start from red P or else from white P, which lies higher) and O₂ molecules.", "Our list of phases has no other structure of this formula, so none was compared.", "With spin–orbit coupling a gap in r²SCAN is usually too narrow, so it needn't be nearer the real one than the gap without."], "caution": "Some of these results are doubtful; see the notes after them.", "structure": {"cell": {"a": 13.73, "b": 13.402, "c": 6.809, "beta": 114.71}, "sites": [["K", "4a", 0, 0, 0], ["K", "4e", 0, 0.224, 0.25], ["K", "4e", 0, 0.4833, 0.25], ["Bi", "8f", 0.238, 0.3554, 0.1688], ["P", "4e", 0, 0.7433, 0.25], ["P", "8f", 0.2409, 0.3933, 0.6373], ["O", "8f", 0.0661, 0.3277, 0.9419], ["O", "8f", 0.0702, 0.1901, 0.679], ["O", "8f", 0.1568, 0.0664, 0.3716], ["O", "8f", 0.1733, 0.338, 0.4215], ["O", "8f", 0.1717, 0.4774, 0.6663], ["O", "8f", 0.2313, 0.1814, 0.1707]], "relaxed_in": "r²SCAN", "before_relaxation": {"source": "a measured one from the Crystallography Open Database", "space_group": "C2/c", "cell": {"a": 13.828, "b": 13.482, "c": 6.808, "beta": 114.94}, "sites": [["K", "4a", 0, 0, 0], ["K", "4e", 0, 0.2226, 0.25], ["K", "4e", 0, 0.4817, 0.25], ["Bi", "8f", 0.2371, 0.3556, 0.1692], ["P", "4e", 0, 0.7418, 0.25], ["P", "8f", 0.2411, 0.3916, 0.6393], ["O", "8f", 0.0669, 0.3309, 0.9435], ["O", "8f", 0.0693, 0.1927, 0.6783], ["O", "8f", 0.1571, 0.0688, 0.3713], ["O", "8f", 0.1735, 0.3386, 0.4198], ["O", "8f", 0.1727, 0.4759, 0.6705], ["O", "8f", 0.231, 0.1831, 0.1698]]}}, "values": {"formation_energy_eV_per_atom": -2.26, "energy_above_hull_meV_per_atom": 0, "cohesive_energy_eV_per_atom": 4.83, "band_gap_eV": 4.5, "gap_is_direct": false, "least_direct_gap_eV": 4.51, "density_g_per_cm3": 4.79, "volume_Å3_per_atom": 14.23, "magnetic_order": "none", "formation_energy_with_spin_orbit_eV_per_atom": -2.206, "band_gap_with_spin_orbit_eV": 3.7, "least_direct_gap_with_spin_orbit_eV": 3.7, "dimensions_of_bonding": 3, "is_polar": false, "nearest_neighbours_Å": {"P–O": 1.53, "Bi–O": 2.25, "K–O": 2.65}, "neighbours": {"K1": "6 O (2 at 2.70, 2 at 2.79 and 2 at 2.82 Å) [KO₆ octahedron, angles 71 to 109°]", "K2": "8 O at 2.65 to 2.96 Å [2 more O at 3.48 Å]", "K3": "10 O (8 at 2.70 to 2.92 and 2 at 3.34 Å)", "Bi": "7 O (6 at 2.25 to 2.57 and 1 at 3.03 Å) [1 more O at 3.24 Å]", "P1 and P2": "4 O at 1.53 to 1.56 Å", "O1": "1 P at 1.56 Å, 1 Bi at 2.25 Å (P–O–Bi 139°) and 3 K (1 at 2.82, 1 at 2.96 and 1 at 3.34 Å)", "O2, O4 and O5": "1 P at 1.53 to 1.56 Å, 1 Bi at 2.25 to 2.47 Å and 2 K at 2.65 to 2.92 Å", "O3": "1 P at 1.53 Å, 3 K (1 at 2.70, 1 at 2.79 and 1 at 2.88 Å) and 1 Bi at 3.03 Å", "O6": "1 P at 1.56 Å and 2 Bi at 2.33 and 2.57 Å"}, "shortest_distances_of_other_pairs_Å": {"Bi–P": 3.21, "K–K": 3.4, "K–P": 3.43, "Bi–Bi": 3.74, "K–Bi": 3.87}, "lowest_mixture_of_other_formulas": [{"formula": "K3Bi(PO4)2", "space_group": "P2_1/m", "share_of_atoms": 0.525, "formation_energy_eV_per_atom": -2.315, "structure_is_by_analogy": true}, {"formula": "K3Bi5(PO4)6", "space_group": "C2/c", "share_of_atoms": 0.475, "formation_energy_eV_per_atom": -2.179, "structure_is_from": "the Materials Project"}], "energy_above_that_mixture_meV_per_atom": -9}, "measured": ["Measured at an unlisted temperature: a = 13.828 Å, b = 13.482 Å, c = 6.808 Å and β = 114.94° (Zeitschrift für Kristallographie - New Crystal Structures 216, 493, 2001; COD 8101155). The relaxed volume is 1.1% smaller. In the measured cell, the relaxed fractional coordinates put every atom within 0.05 Å of its measured place.", "Measured: volume 14.39 Å³/atom (293 K, diffraction)."], "notes_on_the_results": {"notes": ["Through its 7 O, Bi shares edges with 1 Bi and 1 P, and corners with 5 P. Through its 4 O, P1 shares corners with 4 Bi. Through its 4 O, P2 shares an edge with 1 Bi, and corners with 3 Bi. That count leaves out K.", "The relaxed crystal is itself among the listed phases, one from the Materials Project, and the Materials Project or the COD lists a sample in its space group.", "No moments survive from a start with parallel spins.", "The band gap is indirect, from a point near k = (0.48, 0, −0.49) to a point near k = (0.48, 0, −0.59). At their nearest, the two edges' k-points lie 0.10 Å⁻¹ apart. The least direct gap lies at a point near k = (0.53, 0, −0.57). Here k is in the reciprocal axes of the conventional cell.", "Its band edges weren't searched for again with spin–orbit coupling, so its gap with that may be too wide.", "Without spin–orbit coupling, a wide gap in r²SCAN of an oxide of Bi is typically within about 10% of the measured edge of absorption."]}, "run_times": {"relaxation_and_ground_state": ["The learned potential PET-MAD, first guess at the structure, which DFT may not use (40 atoms): 16 s on 4 vCPUs (AMD EPYC).", "r²SCAN single point, 2 runs (40 atoms): 15 s (18 k-points, spin-polarised) and 18 s (75 k-points) on 16 vCPUs (AMD EPYC).", "r²SCAN single point (40 atoms, 12 k-points): 21 s on 4 vCPUs (AMD EPYC).", "r²SCAN relaxation (40 atoms, 18 k-points, 6 steps): 18 s on 16 vCPUs (AMD EPYC).", "r²SCAN single point with band energies, 3 runs (40 atoms, 18 k-points): from 19 s (bands at 27 k-points) to 24 s (bands at 62 k-points) on 16 vCPUs (AMD EPYC), summing to 62 s.", "r²SCAN+SOC single point with band energies (40 atoms, 12 k-points, bands at 13 k-points): 29 s on 16 vCPUs (AMD EPYC).", "Together these used 40 vCPU-minutes."]}}